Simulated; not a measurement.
{"formula": "La4RuGa", "space_group": "C2/c", "property": "Bader charges", "method": {"name": "r²SCAN, with Bader's analysis of the density", "program": "our DFT code", "known_error": "In our tests on over 100 crystals, our DFT code's and VASP's mean charges of an element differed by 0.01 e in the median, and by about 0.3 e at most, in perchlorates, where our DFT code's match a calculation with all the electrons."}, "notes": ["Sites are numbered by element in the order of the structure's list, and are given only where an element's atoms differ by 0.05 e or more.", "A Bader charge is not an oxidation state: in a salt it's usually smaller, and in an alloy it also counts how the atoms share the space.", "Our own script averages the atoms' charges, and gives any maximum of the density on a bond between two like atoms of a non-metal or metalloid to those atoms.", "Electrons between the atoms, as in an electride, count as an atom's unless the density has a maximum there."], "caution": "The crystal's structure or ground state is in some doubt; see the notes after the results.", "structure": {"cell": {"a": 9.05, "b": 14.249, "c": 6.396, "beta": 119.32}, "sites": [["La", "8f", 0.1197, 0.1835, 0.0802], ["La", "8f", 0.222, 0.436, 0.3265], ["Ru", "4e", 0, 0.0048, 0.25], ["Ga", "4e", 0, 0.6253, 0.25]], "relaxed_in": "r²SCAN", "starting_structure": "a calculated one from the Alexandria database"}, "values": {"mean_charges_e": {"La": 0.84, "Ru": -1.63, "Ga": -1.75}, "charges_of_unlike_sites_e": {"La1": 0.81, "La2": 0.88}, "mean_basin_volumes_Å3": {"La": 29.5, "Ru": 26.1, "Ga": 35.7}}, "ground_state": {"method": "r²SCAN", "program": "our DFT code", "energy_above_hull_meV_per_atom": 36, "magnetic_order": "ferromagnetic", "kind_of_order_is_decided_in_this_method": false}, "notes_on_the_results": {"notes": ["The remaining notes are on the crystal's structure and ground state.", "The magnetic order is undecided, since a rougher run with opposed spins, which are slight within the atomic spheres, ended near or below parallel spins and wasn't followed up. DFT often gives a metal weak moments that the real one lacks, so this one's may not be real."]}, "run_times": {"this_property": ["Our DFT code, r²SCAN single point with Bader charges (12 atoms, 288 k-points, spin-polarised): 1.8 min on 16 vCPUs (AMD EPYC)."]}}